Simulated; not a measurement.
{"fragment": "Al(CH3CH(CH2)CH3)Cp", "formula": "AlC9H14", "abbreviations": {"CH3CH(CH2)CH3": "isobutyl, C4H9", "Cp": "cyclopentadienyl, C5H5"}, "face": "RhAl(110)", "about": "Part of a network of reactions for the thermal atomic layer deposition of RhAl on itself. The slab was cut from the crystal at rev-vdW-DF2's lattice (a = 2.990 Å), and is 6.4 Å thick, with its lowest 50% of atoms held and Al and Rh outermost. In rev-vdW-DF2 it had the lowest surface energy of 8 endings of 5 low-index faces that aren't polar, each in its smallest cell, at chemical potentials midway between those of the film's equilibria with its two neighbouring solids. In rev-vdW-DF2's tests of this slab with Cl, CO and an adatom, a finer k-mesh than the energies' moved an energy of adsorption by up to 0.04 eV (2.3%), a wider cell (where the site was the same) by 0.009 eV (0.5%), and more held layers by 0.06 eV (3.7%), where the percentages are of those energies' mean size.", "method": "Plane-wave PAW DFT. rev-vdW-DF2 made the structures and vibrations, from starts that learned potentials proposed, and r²SCAN+rVV10, optB88-vdW and RPBE are single points on those structures. optB88-vdW is close kin to rev-vdW-DF2, so their agreement shows little, and RPBE has no dispersion, so it binds large fragments too weakly. A star marks what is adsorbed. Each fragment is alone in its cell on a clean face, where a film that grows is crowded and rough. Energies are electronic, with no zero-point energy unless they say so. The slab is Al56Rh56, with its lowest 56 atoms held, in a cell of 1.77 nm² by 25 Å, with a dipole correction. Its k-mesh is 2×2 shifted for structures and 2×2 shifted for energies, which are extrapolated from a Gaussian smearing of 0.2 eV. Each energy had a search for lower electronic states. rev-vdW-DF2's also tested for a magnet, and the other methods have spin only where it found one. Free molecules and solids were relaxed in rev-vdW-DF2 too, in cells and meshes of their own, and each method has one cutoff for them and the slab. Atoms count as bonded within 1.22 times the sum of their covalent radii plus 0.1 Å, and hollows of different stacking aren't told apart. Wavenumbers are with the slab held still, so by the reduced mass the stretch of a bond to one of its atoms is too low, by up to about half where that atom is much the lighter.", "search": "The learned potential PET-MAD relaxed 112 starts, which were made by docking it at random sites. It then tried 96 changes to the lowest. Another learned potential relaxed 144 more starts. DFT relaxed 3 of the proposed structures.", "known_errors": ["Against 9 binding energies of H, O and small molecules on Ru, Rh and Ir, derived from measurements, the mean absolute error was 0.33 eV (29% of the mean size) in rev-vdW-DF2, 0.49 (43%) in r²SCAN+rVV10, 0.33 (29%) in optB88-vdW and 0.29 (25%) in RPBE. In rev-vdW-DF2, all of them were too strong. RPBE's error is mostly that of NH₃ and two alkanes, which it binds too weakly or not at all. In rev-vdW-DF2, 7 differences between them of over 0.2 eV (0.61 on average) were 25% off, and 100% had the right sign. So rev-vdW-DF2 missed our pass mark (0.2 eV and 25%, with differences under 50% off and 85% right in sign). Trends between faces are barely tested. No measured case had a halogen, a precursor or a large ligand, or was on Mo or a compound.", "In all 26 whole reactions that were checked against tabulated enthalpies (of metal halides, carbonyls and RuO₄), all four methods put the way from the gaseous precursor to the film too far uphill, by a mean 1.6 to 1.9 eV a molecule (47% to 57% of the mean size). Their spread doesn't show this error, and how it's shared among the steps is unknown.", "A random 75 early fragments were searched again, about three times as hard and from another seed. In rev-vdW-DF2 that found a state over 0.1 eV lower (3% of a mean formation energy) in 6 of them, by at most 0.8 eV. The larger ones among them had had about 50 to 65 starts on PET-MAD, where later ones have 112."], "first_starts_that_became_something_else_on_PET-MAD": {"Al(Cp)* + CH3CH(CH2)CH3*": 1}, "formation_energy_eV": {"reaction": "Al(solid) + 9 CH4(g) → Al(CH3CH(CH2)CH3)(Cp)* + 11 H2(g)", "rev-vdW-DF2": 5.76, "r²SCAN+rVV10": 6.47, "optB88-vdW": 5.77, "RPBE": 8.72, "range": "2.96 eV, 44% of their mean size (0.71 eV without RPBE)", "signs": "agree"}, "in_rev-vdW-DF2": {"bonded": "Al to 2 Al and 2 Rh; C to 1 Rh (×4); C to 1 Al", "bonds_to_the_slab_Å": {"Al1–Rh(s)": [2.52, 2.52], "Al1–Al(s)": [2.6, 3.08], "C15–Rh(s)": [2.26], "C17–Rh(s)": [2.26], "C19–Rh(s)": [2.26], "C21–Al(s)": [2.25], "C23–Rh(s)": [2.26]}, "own_bonds_Å": {"Al1–C2": 1.99, "C2–C5": 1.54, "C5–C7": 1.53, "C5–C11": 1.53, "C15–C17": 1.48, "C17–C19": 1.43, "Al1–C21": 2.3, "C19–C21": 1.51, "C15–C23": 1.43, "C21–C23": 1.51}, "bader_charge_e": 0.22, "bader_charges_e": {"Al1": 1.92, "C2": -0.67, "C5": 0.09, "C7": 0.02, "C11": 0.02, "C15": -0.14, "C17": -0.15, "C19": -0.13, "C21": -0.67, "C23": -0.13}, "work_function_eV": {"clean": 5.02, "with_it": 4.45}, "d_band_centre_of_the_bonded_atoms_when_clean_eV": -1.62, "largest_move_of_a_slab_atom_Å": 0.14, "wavenumbers_cm-1": "25 46 62 97 113 133 155 164 196 213 228 246 264 295 328 343 358 367 482 530 568 590 662 749 750 788 802 802 848 899 905 910 939 943 946 948 972 996 1008 1032 1037 1152 1157 1161 1179 1221 1286 1289 1313 1318 1344 1354 1361 1390 1428 1435 1446 1453 2871 2889 2901 2902 2916 2937 2967 2979 2994 2998 3071 3075 3083 3090", "poses_and_their_eV_above_it_on_the_structures_mesh": [["Al to 2 Al and 2 Rh; C to 1 Rh (×4); C to 1 Al", 0.0], ["Al to 2 Al and 2 Rh; C to 1 Rh", 0.38]], "structure_Å": "Al1 0.00 0.00 1.85; C2 -0.57 0.52 3.69; H3 -1.59 0.95 3.58; H4 -0.71 -0.42 4.25; C5 0.32 1.49 4.49; H6 -0.08 1.54 5.52; C7 0.27 2.90 3.91; H8 0.85 3.61 4.53; H9 0.71 2.92 2.90; H10 -0.76 3.27 3.84; C11 1.76 0.99 4.58; H12 2.23 0.98 3.57; H13 1.82 -0.03 5.00; H14 2.38 1.65 5.21; C15 2.03 -4.14 2.01; H16 2.04 -5.15 2.43; C17 3.24 -3.28 2.01; H18 4.19 -3.64 2.43; C19 2.82 -1.91 2.06; H20 3.45 -1.14 2.50; C21 1.32 -1.85 2.21; H22 1.07 -1.48 3.22; C23 0.88 -3.28 2.06; H24 -0.06 -3.61 2.49; Al(s) -1.40 1.99 -0.03; Al(s) 1.06 -1.48 0.01; Rh(s) 1.04 1.12 -0.15; Rh(s) -1.39 -0.60 -0.16; Rh(s) 1.10 -4.08 -0.04; Rh(s) 3.50 -2.39 -0.04"}, "notes_on_the_results": {"doubts": ["It has a ring that lies on the slab, and holds its Al by only one carbon, so it's well on the way to splitting."]}, "run_times": ["a search for a fragment's poses with the learned potential PET-MAD (136 atoms): 2,752 s on 16 vCPUs (Intel Xeon).", "relaxations with a learned potential, and not DFT (136 atoms): 36 s on one shared H100.", "rev-vdW-DF2 relaxation of a slab, 4 runs (112 to 136 atoms): 67 to 781 s each on 16 vCPUs (AMD EPYC).", "rev-vdW-DF2 single point on a slab, with a search for lower electronic states, 3 runs (112 to 136 atoms): 44 to 496 s each on 16 vCPUs (AMD EPYC).", "r²SCAN+rVV10 single point on a slab, with a search for lower electronic states, 2 runs (112 to 136 atoms): 180 to 207 s each on 16 vCPUs (AMD EPYC).", "optB88-vdW single point on a slab, with a search for lower electronic states, 2 runs (112 to 136 atoms): 54 to 58 s each on 16 vCPUs (AMD EPYC).", "RPBE single point on a slab, with a search for lower electronic states, 2 runs (112 to 136 atoms): 38 to 45 s each on 16 vCPUs (AMD EPYC).", "rev-vdW-DF2 force constants of an adsorbate by finite differences in the DFT code, 4 runs (136 atoms): 858 to 3,208 s each on 16 vCPUs (AMD EPYC, Intel Xeon)."]}